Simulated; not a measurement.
{"formula": "ErSi", "space_group": "Cmcm", "property": "relaxed structure and ground state", "method": {"name": "r²SCAN+rVV10", "program": "our DFT code", "in_general": "The crystal is relaxed with density functional theory in our DFT code, a plane-wave PAW code, using r²SCAN+rVV10, with spin. That is r²SCAN, a meta-GGA functional, with the nonlocal rVV10 term for dispersion forces. DFT starts from a learned potential's guess (PET-MAD or PET-OMat) where that lies near the starting structure, and from the starting structure too where the guess goes far. A few collinear magnetic orders are tried wherever a moment survives, and the relaxation keeps the starting symmetry unless such an order lowers it. All this is at 0 K, for perfectly ordered crystals, without zero-point energy, spin–orbit coupling or a Hubbard U.", "caveats": ["Holding 4f in the core leaves false steps in formation energy. Beyond La's own error against measurement, our sesquioxides in plain r²SCAN are bound too weakly by 0.4 eV for each Pr, 0.25 for Nd and 0.1 for Sm, and too strongly by up to 0.1 for Tb to Er and 0.2 for Tm.", "The steps are smaller in alloys. The energy above competing phases mostly cancels these steps. A frozen 4f shell overstates the lanthanides' contraction. In our r²SCAN tests against measured cells, insulators' volumes were typically 2% too large with Pr or Nd and 1 to 2% too small with Dy to Tm, against 0.5% too large with Y, La or Lu.", "Our PAW files hold the 4f electrons of Er in the core, as those of a trivalent ion, so its 4f moments and levels are left out unless a method treats that shell by name."]}, "notes": ["Er is calculated as trivalent, with its 4f electrons held in the core, so their moment and levels are left out. Its PAW file is pslibrary's, regenerated by Quantum ESPRESSO 7.5's atomic code with an added f projector that was set by agreement with VASP.", "Holding 4f in the core leaves false steps in formation energy. Beyond La's own error against measurement, our sesquioxides in plain r²SCAN are bound too weakly by 0.4 eV for each Pr, 0.25 for Nd and 0.1 for Sm, and too strongly by up to 0.1 for Tb to Er and 0.2 for Tm. Gd's and Lu's, with 4f in the valence, are 0.15 and 0.2 too weak on that scale. The steps are smaller in alloys. The energy above competing phases mostly cancels these steps. A frozen 4f shell overstates the lanthanides' contraction. In our r²SCAN tests against measured cells, insulators' volumes were typically 2% too large with Pr or Nd and 1 to 2% too small with Dy to Tm, against 0.5% too large with Y, La or Lu."], "structure": {"cell": {"a": 4.207, "b": 10.372, "c": 3.786}, "sites": [["Er", "4c", 0, 0.1404, 0.25], ["Si", "4c", 0, 0.4229, 0.25]], "relaxed_in": "r²SCAN+rVV10", "starting_structure": "a measured one from the Crystallography Open Database", "before_relaxation": {"space_group": "Cmcm", "cell": {"a": 4.195, "b": 10.353, "c": 3.779}, "sites": [["Er", "4c", 0, 0.142, 0.25], ["Si", "4c", 0, 0.413, 0.25]]}}, "values": {"volume_Å3_per_atom": 20.65, "density_g_per_cm3": 7.85, "band_gap_eV": 0.0, "magnetic_order_without_4f_moments": "none"}, "measured": ["Measured at an unlisted temperature: a = 4.195 Å, b = 10.353 Å and c = 3.779 Å (Thuéry et al., Journal of Magnetism and Magnetic Materials 109, 197, 1992; COD 1528129). The relaxed volume is 0.7% larger. In the measured cell, the relaxed fractional coordinates put every atom within 0.11 Å of its measured place."], "notes_on_the_results": {"notes": ["Relaxed ErSi: space group Cmcm, 4 atoms in the primitive cell, 20.65 Å³ per atom, 7.85 g/cm³", "Neighbours: Er has 7 Si (4 at 2.91, 1 at 2.93 and 2 at 3.08 Å) and 6 Er (2 at 3.47 and 4 at 3.63 Å). Si has 2 Si at 2.48 Å (100° apart) and 7 Er (4 at 2.91, 1 at 2.93 and 2 at 3.08 Å).", "Formation energy: −0.927 eV per atom, from hcp Er (space group P6_3/mmc) and Si (space group Fd-3m).", "Magnetism: no moments. No lower state came from starting with parallel spins. Er's 4f moment is left out, since its 4f electrons are held in the core.", "Band gap (r²SCAN+rVV10): none, so it is a metal. The density of states at the Fermi level, averaged over about 0.1 eV, is 0.45 per eV per atom."]}, "run_times": {"this_calculation": ["Our DFT code, r²SCAN+rVV10 single point, 4 runs (4 atoms): from 4 s (400 k-points, light settings) to 21 s (400 k-points, spin-polarised, light settings) on 4 vCPUs, summing to 37 s.", "Our DFT code, r²SCAN+rVV10 relaxation (4 atoms, 448 k-points, 4 steps): 10 s on 4 vCPUs (AMD EPYC).", "Our DFT code, r²SCAN+rVV10 relaxation (4 atoms, 2,688 k-points, 6 steps): 11 s on 16 vCPUs (AMD EPYC).", "Our DFT code, r²SCAN+rVV10 single point with band energies (4 atoms, 576 k-points, bands at 415 k-points): 6 s on 16 vCPUs (Intel Xeon).", "Together these used 7.7 vCPU-minutes."]}}